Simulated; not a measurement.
{"material": "amorphous P₂O₅ on GaN", "family": "amorphous insulators on GaN and silicon carbide", "design": {"channel": "GaN", "host": "P", "guest": null, "share": 0.1, "nitrogen": 0}, "what": "one cell of amorphous P₂O₅", "formula": "O80P32", "method": "Quenched from the melt with the learned potential PET-MAD, which also gave the vibrations, and relaxed with its cell in r²SCAN (our DFT code). The gap with vibrations is from one snapshot, so its difference from the gap at rest is noisy. A gap is at Γ. It passes over one filled level for every 20 anions, and up to as many empty ones that are spread over fewer than ten atoms. The optical permittivity is from r²SCAN in VASP.", "check_against_measurements": {"summary": "Barriers for holes were compared with 18 photoemission values from three groups, mostly of simple oxides on GaN. A change of insulator within one group's values was 0.63 eV off, against 1.03 eV for predicting no change, but among the metal oxides alone it was hardly better than predicting no change. Barriers for electrons failed the same check (1.6 eV off, no better than no change), and oxynitrides, the interface's own dipole and the other properties are unchecked.", "properties": {"barrier for holes": {"bar": "missed, with an error in a change of 0.63 eV, where 0.5 was allowed and predicting no change gives 1.03", "least_change_taken_as_resolved": "0.65 eV"}}, "failed": {"barrier for electrons": "an error in a change of 1.63 eV, against a bar of 0.50 and 1.60 for predicting no change"}}, "known_limit": "Against 12 measured cases on GaN and SiC, ten of this method's conduction edges were within about 0.8 eV, as often high as low. MgO's was about 3 eV too low, and that of an oxide of Al and Ti 1.5 eV too high. So a change in the barrier for electrons between insulators was no better than predicting none.", "caveats": ["By our own rule, a cell is partly crystallised if its cations' strongest Bragg peak is over half a perfect crystal's. Glassy ones have 0.15 to 0.4 of it, and some lie between.", "The hybrid's gaps of these glasses can miss those of real films by about 2 eV either way. Silica's is 9.9 eV against a measured 8.9 (Afanas'ev and Stesmans, 2000), and MgO's barriers on GaN are 2.3 eV for holes and 0.1 for electrons, against a measured 1.2 and 2.8 (Supardan and colleagues, 2019)."], "quench_ps": 14.4, "partly_crystallised": false, "density_g_cm3": 2.003, "optical_permittivity_zz": 2.032, "gap_ev": {"r2scan": 4.954, "hse06": 6.092, "dielectric_dependent_pbe0": 9.503, "dielectric_dependent_pbe0_with_vibrations": 8.946}, "cations": {"P": {"anions_around": 4.031, "median_bond_angstrom": 1.586}}, "largest_force_left_ev_angstrom": 0.054, "structure_from_learned_potential": {"lattice_angstrom": [[13.213, 0.0, 0.0], [0.0, 13.213, 0.0], [0.0, 0.0, 13.213]], "sites_fractional": [["O", 0.1959, 0.1648, 0.6397], ["O", 0.8789, 0.2291, 0.2383], ["O", 0.6248, 0.2771, 0.1947], ["P", 0.8251, 0.9058, 0.5777], ["O", 0.1911, 0.7633, 0.0596], ["O", 0.3643, 0.2156, 0.7152], ["P", 0.3777, 0.2367, 0.8291], ["O", 0.3503, 0.5163, 0.7933], ["O", 0.6765, 0.8675, 0.8213], ["O", 0.7223, 0.1167, 0.2472], ["O", 0.881, 0.0429, 0.3201], ["O", 0.6801, 0.7345, 0.6774], ["O", 0.7367, 0.1748, 0.0614], ["O", 0.8652, 0.8797, 0.9341], ["O", 0.2538, 0.0395, 0.8418], ["P", 0.29, 0.3437, 0.4418], ["P", 0.0045, 0.9202, 0.1219], ["O", 0.216, 0.4225, 0.9961], ["O", 0.9551, 0.7185, 0.9113], ["P", 0.2875, 0.7102, 0.0537], ["O", 0.3846, 0.8015, 0.4562], ["P", 0.8926, 0.7786, 0.9964], ["P", 0.8576, 0.9928, 0.9752], ["P", 0.8276, 0.1508, 0.2939], ["O", 0.124, 0.3862, 0.1556], ["O", 0.9762, 0.0759, 0.4927], ["O", 0.8061, 0.9853, 0.4908], ["O", 0.5643, 0.0232, 0.9458], ["P", 0.6599, 0.847, 0.7154], ["O", 0.8081, 0.724, 0.0388], ["O", 0.0118, 0.9101, 0.23], ["O", 0.9819, 0.8143, 0.0651], ["P", 0.3222, 0.5594, 0.4524], ["O", 0.7251, 0.9164, 0.6399], ["O", 0.0025, 0.2072, 0.6587], ["O", 0.9066, 0.531, 0.8626], ["O", 0.0901, 0.9665, 0.0564], ["O", 0.1143, 0.1716, 0.8113], ["P", 0.0895, 0.1543, 0.6964], ["O", 0.2967, 0.4623, 0.1647], ["O", 0.4178, 0.7947, 0.7895], ["P", 0.6593, 0.0912, 0.0039], ["O", 0.9939, 0.66, 0.742], ["O", 0.4308, 0.6149, 0.4593], ["O", 0.8164, 0.6873, 0.7914], ["P", 0.1727, 0.5348, 0.9722], ["P", 0.8814, 0.0664, 0.4391], ["P", 0.3223, 0.8839, 0.5178], ["P", 0.9188, 0.635, 0.8337], ["O", 0.5329, 0.4512, 0.7361], ["O", 0.3547, 0.3125, 0.3585], ["O", 0.4198, 0.3432, 0.8503], ["P", 0.7334, 0.636, 0.7212], ["O", 0.7655, 0.5633, 0.6466], ["P", 0.2333, 0.3747, 0.1057], ["P", 0.2004, 0.1255, 0.8842], ["O", 0.2679, 0.5985, 0.998], ["O", 0.3455, 0.4528, 0.491], ["O", 0.391, 0.7397, 0.0322], ["O", 0.1239, 0.5455, 0.8753], ["O", 0.1788, 0.728, 0.7663], ["O", 0.227, 0.8216, 0.5576], ["O", 0.2706, 0.0286, 0.0932], ["O", 0.2396, 0.6202, 0.491], ["P", 0.0698, 0.4943, 0.1688], ["P", 0.6173, 0.4825, 0.8232], ["O", 0.0797, 0.0287, 0.6945], ["O", 0.5702, 0.7475, 0.4625], ["O", 0.9064, 0.9645, 0.6511], ["O", 0.6964, 0.4114, 0.8463], ["O", 0.4549, 0.163, 0.8752], ["O", 0.448, 0.719, 0.6135], ["O", 0.3197, 0.5441, 0.3304], ["P", 0.0826, 0.7334, 0.7159], ["O", 0.8112, 0.1638, 0.4168], ["O", 0.5649, 0.0682, 0.7483], ["O", 0.3804, 0.8951, 0.6228], ["O", 0.8974, 0.0669, 0.905], ["O", 0.3007, 0.9771, 0.4658], ["O", 0.0323, 0.8489, 0.7304], ["O", 0.1093, 0.1196, 0.172], ["O", 0.1807, 0.3608, 0.4461], ["O", 0.648, 0.5962, 0.7987], ["P", 0.4688, 0.7218, 0.4933], ["O", 0.5212, 0.4959, 0.9], ["O", 0.5532, 0.8672, 0.6674], ["P", 0.118, 0.7992, 0.514], ["O", 0.2814, 0.2773, 0.1048], ["P", 0.4453, 0.8157, 0.6865], ["O", 0.5949, 0.0971, 0.1074], ["O", 0.061, 0.9041, 0.5516], ["O", 0.3225, 0.2707, 0.544], ["O", 0.1015, 0.78, 0.4087], ["O", 0.9668, 0.4951, 0.2024], ["P", 0.1656, 0.0626, 0.0958], ["P", 0.0206, 0.9381, 0.6552], ["P", 0.4407, 0.46, 0.8155], ["P", 0.266, 0.5573, 0.2288], ["O", 0.7377, 0.0013, 0.9964], ["P", 0.2683, 0.2632, 0.6458], ["O", 0.0939, 0.5503, 0.0651], ["O", 0.1467, 0.1306, 0.9852], ["O", 0.2782, 0.2257, 0.8874], ["O", 0.6456, 0.165, 0.9055], ["O", 0.8608, 0.8053, 0.5528], ["O", 0.224, 0.3478, 0.6998], ["P", 0.6675, 0.183, 0.1603], ["O", 0.1492, 0.5497, 0.2459], ["O", 0.0777, 0.722, 0.596], ["P", 0.5571, 0.097, 0.8536], ["O", 0.9028, 0.9845, 0.0856], ["O", 0.2999, 0.6535, 0.1805]]}, "structure_after_r2scan": {"lattice_angstrom": [[13.211, 0.218, 0.457], [0.218, 10.623, 0.649], [0.457, 0.649, 13.476]], "sites_fractional": [["O", 0.2233, 0.1872, 0.6215], ["O", 0.7866, 0.3888, 0.2167], ["O", 0.5344, 0.3375, 0.2272], ["P", 0.839, 0.9193, 0.5144], ["O", 0.1551, 0.7886, 0.1241], ["O", 0.3642, 0.1553, 0.7358], ["P", 0.3423, 0.1879, 0.8453], ["O", 0.3405, 0.5272, 0.8438], ["O", 0.7207, 0.9381, 0.7584], ["O", 0.6882, 0.1833, 0.2545], ["O", 0.8752, 0.1584, 0.2601], ["O", 0.6999, 0.7389, 0.6668], ["O", 0.6195, 0.2219, 0.0798], ["O", 0.8007, 0.8703, 0.9814], ["O", 0.1526, 0.0213, 0.8265], ["P", 0.428, 0.26, 0.4333], ["P", 0.9519, 0.9265, 0.1387], ["O", 0.2447, 0.396, 0.0224], ["O", 0.9305, 0.7165, 0.9251], ["P", 0.2539, 0.7583, 0.0768], ["O", 0.4134, 0.8261, 0.435], ["P", 0.862, 0.7462, 0.0245], ["P", 0.7786, 0.0026, 0.0253], ["P", 0.7832, 0.2646, 0.2704], ["O", 0.2139, 0.3091, 0.2], ["O", 0.9856, 0.1455, 0.4201], ["O", 0.8329, 0.0094, 0.4162], ["O", 0.4787, 0.9772, 0.0673], ["P", 0.6835, 0.886, 0.6742], ["O", 0.8008, 0.6432, 0.0691], ["O", 0.9733, 0.912, 0.2428], ["O", 0.9444, 0.7973, 0.0874], ["P", 0.4234, 0.5273, 0.4204], ["O", 0.7318, 0.9449, 0.5677], ["O", 0.0606, 0.3195, 0.5723], ["O", 0.8959, 0.4819, 0.8894], ["O", 0.0185, 0.0068, 0.0586], ["O", 0.0867, 0.2383, 0.7534], ["P", 0.1063, 0.2229, 0.6388], ["O", 0.3559, 0.4535, 0.1506], ["O", 0.4589, 0.7295, 0.7491], ["P", 0.5693, 0.0826, 0.0739], ["O", 0.0045, 0.636, 0.7704], ["O", 0.5147, 0.6251, 0.4106], ["O", 0.821, 0.6812, 0.7936], ["P", 0.1695, 0.52, 0.0201], ["P", 0.8893, 0.1402, 0.377], ["P", 0.3371, 0.8962, 0.5078], ["P", 0.913, 0.6119, 0.8538], ["O", 0.5117, 0.4464, 0.7428], ["O", 0.508, 0.1681, 0.4091], ["O", 0.4075, 0.2973, 0.864], ["P", 0.751, 0.6168, 0.7243], ["O", 0.7953, 0.5267, 0.6606], ["P", 0.3019, 0.3328, 0.1152], ["P", 0.1275, 0.1498, 0.8482], ["O", 0.2457, 0.626, 0.023], ["O", 0.4823, 0.4001, 0.4424], ["O", 0.3277, 0.8362, 0.0161], ["O", 0.1014, 0.5291, 0.9406], ["O", 0.1758, 0.7492, 0.7718], ["O", 0.2535, 0.7946, 0.5458], ["O", 0.1878, 0.1134, 0.0534], ["O", 0.3365, 0.5636, 0.4832], ["P", 0.137, 0.4206, 0.2326], ["P", 0.6078, 0.4368, 0.816], ["O", 0.065, 0.0804, 0.6361], ["O", 0.6091, 0.829, 0.409], ["O", 0.9105, 0.9956, 0.5821], ["O", 0.6744, 0.3269, 0.8155], ["O", 0.371, 0.0741, 0.9173], ["O", 0.5167, 0.7201, 0.5681], ["O", 0.4039, 0.5402, 0.3029], ["P", 0.0852, 0.7303, 0.7234], ["O", 0.7988, 0.2455, 0.3905], ["O", 0.5094, 0.9087, 0.8814], ["O", 0.3955, 0.8953, 0.6073], ["O", 0.7973, 0.1121, 0.9548], ["O", 0.2958, 0.0175, 0.4693], ["O", 0.0148, 0.8614, 0.7008], ["O", 0.0215, 0.2319, 0.1133], ["O", 0.3322, 0.2958, 0.3878], ["O", 0.6573, 0.5714, 0.7994], ["P", 0.5228, 0.7573, 0.4498], ["O", 0.5233, 0.4544, 0.9075], ["O", 0.5676, 0.9063, 0.6529], ["P", 0.1443, 0.7673, 0.5144], ["O", 0.3749, 0.2342, 0.0931], ["P", 0.4815, 0.8042, 0.6556], ["O", 0.536, 0.0915, 0.1931], ["O", 0.0852, 0.9062, 0.524], ["O", 0.4033, 0.2217, 0.559], ["O", 0.1341, 0.7208, 0.4201], ["O", 0.0539, 0.3877, 0.3031], ["P", 0.0783, 0.1417, 0.0554], ["P", 0.0203, 0.9619, 0.6087], ["P", 0.4299, 0.4472, 0.8369], ["P", 0.3234, 0.5505, 0.2262], ["O", 0.6657, 0.9872, 0.0745], ["P", 0.3253, 0.2543, 0.6408], ["O", 0.1128, 0.4992, 0.13], ["O", 0.0539, 0.1865, 0.9326], ["O", 0.2306, 0.2277, 0.8617], ["O", 0.55, 0.1187, 0.9545], ["O", 0.8758, 0.7901, 0.5125], ["O", 0.31, 0.38, 0.6726], ["P", 0.5879, 0.2256, 0.1971], ["O", 0.2178, 0.5121, 0.275], ["O", 0.0988, 0.6883, 0.6124], ["P", 0.4773, 0.0004, 0.949], ["O", 0.838, 0.9844, 0.1241], ["O", 0.3249, 0.6832, 0.1749]]}, "run_times": ["r²SCAN and HSE06 on the channel's crystal in our DFT code (4 atoms): 11 s on 16 vCPUs (Intel Xeon).", "melt, quench and vibrations of the glass with PET-MAD, 6 runs (112 atoms): 2,227 to 4,585 s each on 4 vCPUs (AMD EPYC).", "r²SCAN relaxation of the glass in our DFT code, 6 runs (112 atoms): 419 to 1,302 s each on 16 vCPUs (AMD EPYC, Intel Xeon).", "levels of the glass in our DFT code, once with HSE06 and twice with dielectric-dependent PBE0, 6 runs (112 atoms): 231 to 445 s each on 16 vCPUs (AMD EPYC, Intel Xeon).", "melt and quench of the insulator on the channel with PET-MAD, 10 runs (289 atoms): 955 to 2,110 s each on 16 vCPUs (AMD EPYC, Intel Xeon).", "r²SCAN relaxation of the stack in our DFT code, 10 runs (379 atoms): 726 to 1,161 s each on 16 vCPUs (AMD EPYC, Intel Xeon)."]}